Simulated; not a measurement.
{"formula": "Y3Ni2Sn4", "space_group": "C2/m", "property": "optical response and colour of a metal", "method": {"name": "r²SCAN", "program": "dft", "known_error": "In our tests on 21 metals, its reflectance near 633 nm missed the measured one by 4 percentage points in the median, but by 19 to 28 in copper, TiN and AuAl₂, and in an earlier test by 38 in VN."}, "notes": ["The spectrum is that of independent particles, without local fields or spin–orbit coupling. The free electrons' damping isn't calculated, but taken as 0.1 eV. The transitions between bands are smeared by 0.1 eV, and their lifetimes, which would smooth peaks and dips, are left out.", "A reflectance is a flat surface's at normal incidence, and the colour is that of its mirror reflection in daylight. They and ε are means over polarisations. The film is free-standing and has that mean ε, and the sunlight is AM1.5G. The sphere is far smaller than the wavelength, and a value for a range is a mean over photon energy. The dip is the lowest clear local minimum from 390 to 750 nm, and its place is only rough.", "The lowest plasmon is taken as the first energy at which ε₁ rises through zero with an ε₂ under 2, or under 5 if that zero is sharp. The strongest peak of energy loss can lie far higher. Over 8 eV ε₁ often grazes zero, so the plasmon can be many eV wide, and another zero could have counted. Its energy hasn't been tested against measurement."], "caution": "The crystal's structure or ground state is in some doubt; see the notes after the results.", "values": {"unscreened_plasma_energy_of_free_electrons_eV": 2.6, "least_unscreened_plasma_energy_over_polarisations_eV": 2.19, "polarisation_of_plasmon_and_onset": "in the direction in which the crystal conducts best", "lowest_plasmon_eV": 13.83, "interband_onset_eV": null, "reflectance_percent": {"450 nm": 42, "550 nm": 41, "633 nm": 43, "650 nm": 45}, "permittivity_at_633_nm": {"ε1": 1.1, "ε2": 12}, "dip_in_reflectance": {"wavelength_nm": 590, "reflectance_percent": 41}, "interband_ε2": {"0.5 eV": 61, "0.75 eV": 35, "1 eV": 26, "1.25 eV": 26, "1.5 eV": 22, "2 eV": 11, "3 eV": 13, "5 eV": 10}, "colour_CIELAB": {"L*": 70, "a*": 1, "b*": -1, "C*": 1}, "sunlight_absorbed_by_an_opaque_piece_percent": 49, "daylight_through_a_10_nm_film_percent": 35, "width_of_hyperbolic_range_eV": 0.0, "absorption_of_a_small_sphere_in_water_um2_per_um3": {"400 to 700 nm": 16, "700 to 1350 nm": 6.8}, "mean_interband_ε2_from_800_to_2500_nm": 33}, "structure": {"cell": {"a": 11.27, "b": 4.497, "c": 8.558, "beta": 103.92}, "sites": [["Y", "2a", 0, 0, 0], ["Y", "4i", 0.3508, 0, 0.3408], ["Ni", "4i", 0.4063, 0, 0.7206], ["Sn", "4i", 0.0739, 0, 0.3838], ["Sn", "4i", 0.2798, 0, 0.9156]], "relaxed_in": "r²SCAN", "starting_structure": "a guess, made by putting other elements into a known structure and scaling its cell"}, "ground_state": {"method": "r²SCAN", "program": "dft", "energy_above_hull_meV_per_atom": 89, "magnetic_order": "none"}, "notes_on_the_results": {"notes": ["The free electrons' plasma energy is 2.60 eV (3.0 at 7° from a, 2.5 along b and 2.2 nearly perpendicular to the ab plane). The plasmon is given for light polarised in the direction in which the crystal conducts best. That polarisation's ε₁ first rises through zero at 0.84 eV, but with an ε₂ of 23 that is too damped to count as a plasmon. The lowest zero that is sharp, or has little loss, is the plasmon at 13.83 eV.", "For light polarised in the direction in which the crystal conducts best, the ε₂ of the transitions between bands is already over 1 at 0.3 eV, the lowest energy that is looked at, so no onset is given. A clear window, in which it stays under 1 just above the plasmon, is looked for only where the plasmon lies under 5 eV.", "At 633 nm, by axis, ε is −2.2 + 14i at 32° from c, 2.0 + 10i along b and 3.6 + 10i at 46° from a. Depending on the polarisation, the reflectance runs from 37 to 52%, a contrast of 14 points by the unrounded values.", "The absorption of a small sphere of it in water has no strong, clear peak between 0.5 and 5 eV, but rises to 51 μm² per μm³ by 5 eV. The sphere's plasmon needs ε₁ near −3.5 and a small ε₂.", "From 0.3 eV, the lowest energy that is looked at, to 2.07 eV, ε₁ is negative for one polarisation and positive for another, and that is the widest of several such stretches. But to count as hyperbolic it has to be larger in size than ε₂ in both, and no such range is 0.05 eV wide. Within that stretch it comes nearest at 0.88 eV, where ε is −18 + 23i at 43° from a and 19 + 33i at 29° from c.", "The remaining notes are on the crystal's structure and ground state.", "Started from a learned potential's guess instead, DFT relaxes the crystal into another form, with space group C2/m and 22.60 Å³ per atom, which is 80 meV per atom lower.", "Another structure of this formula, one from Alexandria in space group C2/m too but with its atoms arranged differently, lies 80 meV per atom below the crystal."]}, "run_times": {"this_property": ["r²SCAN single point with independent-particle optics (9 atoms, 300 k-points, 148 bands, k·p interpolation between the k-points): 3.3 min on 4 vCPUs (Intel Xeon)."]}}